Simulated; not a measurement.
{"property": "capture of carriers at a defect's level", "host": "wurtzite AlN", "formula": "AlN", "space_group": "P6_3mc", "defect": "Be on a site of Al next to a vacancy of Al", "symbol": "Be_Al–v_Al", "level": "(-2/-3)", "series": ["Capture at the levels of Be_Al–v_Al in wurtzite AlN", "Capture at the (-2/-3) level of Be_Al in wurtzite AlN, alone and with a neighbouring defect", "Capture at the (-2/-3) level of v_Al in wurtzite AlN, alone and with a neighbouring defect"], "method": "Every value is calculated by DFT, and not measured, in our plane-wave PAW DFT code. Each is under its method's name: the screened hybrid HSE06; DD-r²SCAN, which is r²SCAN with a share of 1/ε∞ = 0.236 of unscreened exact exchange; the middle-range hybrid HISS; or plain r²SCAN, whose gap is too narrow. The cell has 160 sites, on r²SCAN's lattice, with one mean-value k-point and smooth cutoffs centred on 480 eV (HSE06 and HISS) and 510 eV (DD-r²SCAN and r²SCAN). Each charge's start came from a search of many sites, shapes and spins in r²SCAN and HSE06, on an earlier build. HSE06 relaxed those starts. To find two states that a downhill path joins, one charge's structure is then given the other charge and relaxed. Each method relaxed both states at those spins, and followed each along the line through the minima, with closed shells kept unpolarised. Lower electronic states were searched for at both minima's structures, and not at the other points. The points take a looser SCF tolerance than the default, which moved a test's energy by under 0.2 meV. Where the carrier leaves its orbital on the defect, the difference of the two curves is extended as a straight line. Levels have Kumagai and Oba's correction (Phys. Rev. B 89, 195205), and count from that method's own band edges. The ions beyond the cell are added, as a second vibration that a point charge displaces, to the relaxation energies, Huang–Rhys factors, light, barriers and cross-sections. Cross-sections follow Alkauskas, Yan and Van de Walle (Phys. Rev. B 90, 075202), on each method's anharmonic curves. All take HSE06's electron–phonon coupling with the bands within 26 meV of the edge, uncorrected for the cell's charge, and a point charge's Sommerfeld factor at HSE06's harmonic mean mass. That analysis is by our own code. There is no spin–orbit coupling, dispersion term, vibrational entropy or narrowing of the gap by vibrations.", "lab_check": {"result": "This kind missed most of the marks that were set before it was compared with measurements. Only its levels passed. The figures are HSE06's, mostly for Si, Ge and GaN, and no gate oxide or silicon nitride was checked.", "levels": "Passed in HSE06 and DD-r²SCAN, and missed in the other two. 55 of 57 were found, and missed by 0.13 eV on average (10% of the gap), and by up to 0.67. DD-r²SCAN's missed by 0.13, HISS's by 0.18 and r²SCAN's by 0.28. Differences within a host missed by 0.14 eV, which is 90% of their mean size, though those over 0.2 eV had the right sign in 93% of pairs. The only three in oxides (Ga₂O₃ and ZnO) were all about 0.4 eV too shallow (34 to 71% of their depth). HSE06's gaps of GaN and AlN are 8% too narrow, and the other hybrids' 5 to 16% too wide. Oxides' gaps may be further off.", "relaxation_energies": "Missed. 20 were too large by 0.17 eV on average (53% of the measured mean), as an offset and not a factor, and the other hybrids' were larger still. In GaN about 0.07 eV of that comes from how the measured ones are defined. Changes within a host were good to 28%, and those over 0.1 eV had the right sign in 96% of pairs. Ten phonon energies were 37% too low, largely as they leave out the ions beyond the cell.", "light": "Missed. All 16 energies were too low, by 0.45 eV on average (17%; DD-r²SCAN's missed by 12% and HISS's by 11%) and by up to 1.3 in ZnO, though changes over 0.2 eV within a host all had the right sign. Ten widths in GaN were within 11% on average, but their order was unreliable.", "cross_sections": "Missed badly. 30 of 44 got a value. The 16 that release under three times their relaxation energy were off by a median factor of 10, and by up to 10⁵. The other 14 were off by a median factor of about 6,000, and by up to 10¹⁰ or more, nearly all too low, as were all 7 at attractive centres.", "barriers": "Missed. The cross-sections' own had a value for only 11, which missed by 0.02 eV on average, or as much as their size. Of the 16 classical barriers on the curves, 8 were under 0.1 eV, and the rest were 0.12 to 2.3 eV. So a high barrier or a small cross-section here doesn't show that the real capture is slow."}, "known_error": "A random sample, of 69 levels of 25 defects, was repeated in HSE06 in a cell about twice as large, at one k-point. In gaps over 2 eV the levels moved by 0.3% of the gap on average, the relaxation energies by 1.5% of their mean and the barriers by 5% of theirs. In narrower gaps those were 1.3%, 7% and 27%, the last mostly in a few cases. Cross-sections typically moved under twofold, but at worst by over 10⁵ (in Ge). By the later, fuller set of those repeats, about one in nine distances between the minima, and one in seven Huang–Rhys factors, moved by 10% or more. Searching 26 crossings in all coordinates changed their barriers by about 20% of their mean, and lowered 5 by over 0.1 eV. In a small cell, VASP's HSE06 repeated 172 sums of the two relaxation energies to 0.3% of their mean in the wider gaps, and to 0.5% in the narrower. In one more it ended in another electronic state, and was 55% higher. A barrier that rests on an extended curve is rough. Searching 61 defects again, with three times the random moves, found a lower state at 7 of their 183 stable charges (4%).", "definitions": "Q is the mass-weighted distance along the straight line from the higher charge's minimum (x = 0) to the lower's (x = 1). A charge's relaxation energy is its energy at the other's structure above its own minimum. Its phonon energy is from the cell's curvature along Q about that minimum, and its Huang–Rhys factor counts the phonons in its relaxation. A barrier on the curves is the least classical energy at which the two states meet, with the carrier at its band's edge. Tunnelling or a crossing off the line can make a real activation energy far lower, and a repulsive centre's field adds to it. Marcus's is (released − λ)²/4λ, for the mean relaxation energy λ, where the two are within twofold. A capture is inverted if it releases more than the final charge's relaxation energy. Light's energies are vertical ones, between the level and that band's edge. They're given where they lie in the gap and both charges keep the carrier on the defect, and don't show that it glows. A width is at half height, for a Gaussian. It takes one vibration along the line for all those in the cell, and so is narrower than they would give wherever soft and stiff ones both take part. A cross-section is for direct capture by many phonons alone, into one final structure, and is the coefficient over √(3kT/m), with the density-of-states mass. It leaves out capture through excited or hydrogen-like states, other vibrations, Auger capture and light, so a real one can be far larger. The carrier is taken to be in its band, though many oxides trap holes by themselves. A host's atom between the sites, with an empty site beside it, has sometimes just swung aside by about 1 Å, with its bonds whole. A small v is a vacancy.", "notes_with_values_in_HSE06_unless_they_name_another_method": ["Some of these results are doubtful; see the notes after them."], "band_gap_eV": {"HSE06": 5.59, "DD-r²SCAN": 6.65, "HISS": 6.62, "r²SCAN": 4.91}, "level_above_valence_band_eV": {"HSE06": 2.82, "DD-r²SCAN": 3.39, "HISS": 3.34, "r²SCAN": 2.35}, "distance_between_the_minima_u½Å": {"HSE06": 1.31, "DD-r²SCAN": 1.31, "HISS": 1.31, "r²SCAN": 1.16}, "longest_move_of_an_atom_Å": {"HSE06": 0.14, "DD-r²SCAN": 0.13, "HISS": 0.13, "r²SCAN": 0.13}, "part_of_each_relaxation_energy_from_ions_beyond_the_cell_eV": 0.2, "states": [{"charge": -2, "net_spin_μB": 0, "structure_in_HSE06": "One Be lies on a 4-fold site of Al, with 4 N at 1.74 to 1.84 Å. A 4-fold site of Al is empty, 3.16 Å from the Be.", "relaxation_energy_eV": {"HSE06": 0.71, "DD-r²SCAN": 0.82, "HISS": 0.89, "r²SCAN": 0.52}, "phonon_energy_meV": {"HSE06": 52, "DD-r²SCAN": 55, "HISS": 58, "r²SCAN": 49}, "Huang_Rhys_factor": {"HSE06": 12.0, "DD-r²SCAN": 13.0, "HISS": 14.0, "r²SCAN": 8.3}}, {"charge": -3, "net_spin_μB": 1, "structure_in_HSE06": "One Be lies on a 4-fold site of Al, with 4 N at 1.74 to 1.85 Å. A 4-fold site of Al is empty, 3.15 Å from the Be.", "relaxation_energy_eV": {"HSE06": 0.81, "DD-r²SCAN": 0.87, "HISS": 0.92, "r²SCAN": 0.64}, "phonon_energy_meV": {"HSE06": 56, "DD-r²SCAN": 59, "HISS": 61, "r²SCAN": 55}, "Huang_Rhys_factor": {"HSE06": 13.0, "DD-r²SCAN": 13.0, "HISS": 14.0, "r²SCAN": 9.9}}], "electron_capture": {"reaction": "Be_Al–v_Al(-2) + e⁻ → Be_Al–v_Al(-3)", "centre": "repulsive", "energy_released_eV": {"HSE06": 2.78, "DD-r²SCAN": 3.25, "HISS": 3.28, "r²SCAN": 2.56}, "barrier_rests_on_an_extended_curve_in": "HSE06, DD-r²SCAN, HISS and r²SCAN", "barrier_on_the_curves_eV": {"HSE06": 1.2, "DD-r²SCAN": 1.74, "HISS": 1.53, "r²SCAN": "1.1 to 1.5, by whether the extension is straight or follows the carrier's eigenvalue, whose 1.1 is usually the nearer"}, "Marcus's_barrier_eV": {"HSE06": 1.35, "DD-r²SCAN": 1.7, "HISS": 1.54, "r²SCAN": 1.68}, "emitted_light_eV": {"HSE06": 1.97, "DD-r²SCAN": 2.38, "HISS": 2.35, "r²SCAN": 1.92}, "its_width_at_0_K_eV": {"HSE06": 0.55, "DD-r²SCAN": 0.58, "HISS": 0.6, "r²SCAN": 0.5}, "absorbed_light_that_frees_the_carrier_eV": {"HSE06": 3.48, "DD-r²SCAN": 4.08, "HISS": 4.17, "r²SCAN": 3.08}, "doubts_on_the_cross_section": "In HSE06 the capture releases over three times its relaxation energy, where one vibration gives far too little, and other routes usually take over. The coupling along the line is very weak, as it is where symmetry forbids it, so other vibrations, or a band just past the edge, may carry the capture.", "direct_multiphonon_cross_section_at_300_K_cm²": {"HSE06": "under 1e-24", "DD-r²SCAN": "under 1e-24", "HISS": "under 1e-24"}, "in_HSE06": {"coupling_eV_per_u½Å": 0.0035, "coupling_taken_at": "Be_Al–v_Al(-3)", "Sommerfeld_factor_at_300_K": 0.00012}}, "hole_capture": {"reaction": "Be_Al–v_Al(-3) + h⁺ → Be_Al–v_Al(-2)", "centre": "attractive", "energy_released_eV": {"HSE06": 2.82, "DD-r²SCAN": 3.39, "HISS": 3.34, "r²SCAN": 2.35}, "barrier_rests_on_an_extended_curve_in": "HSE06, DD-r²SCAN and HISS", "barrier_on_the_curves_eV": {"HSE06": 2.41, "DD-r²SCAN": "over 2.5", "HISS": 1.94, "r²SCAN": "not found, as too few points count"}, "Marcus's_barrier_eV": {"HSE06": 1.41, "DD-r²SCAN": 1.91, "HISS": 1.63, "r²SCAN": 1.35}, "emitted_light_eV": {"HSE06": 2.11, "DD-r²SCAN": 2.57, "HISS": 2.45, "r²SCAN": 1.83}, "its_width_at_0_K_eV": {"HSE06": 0.46, "DD-r²SCAN": 0.54, "HISS": 0.58, "r²SCAN": 0.42}, "absorbed_light_that_frees_the_carrier_eV": {"HSE06": 3.62, "DD-r²SCAN": 4.27, "HISS": 4.26, "r²SCAN": 2.99}, "doubts_on_the_cross_section": "In HSE06 the capture releases over three times its relaxation energy, where one vibration gives far too little, and other routes usually take over. An attractive centre often captures much faster through its hydrogen-like states.", "direct_multiphonon_cross_section_at_300_K_cm²": {"HSE06": "under 1e-24", "DD-r²SCAN": "under 1e-24", "HISS": "under 1e-24"}, "in_HSE06": {"coupling_eV_per_u½Å": 0.0085, "coupling_taken_at": "Be_Al–v_Al(-2)", "Sommerfeld_factor_at_300_K": 47.0}}, "agreement_between_methods": {"the_level_lies": {"in the gap's upper half": "HSE06, DD-r²SCAN and HISS", "in the gap's lower half": "r²SCAN"}, "the_lower_barrier_on_the_curves_is": {"the electron's": "HSE06, DD-r²SCAN and HISS"}, "the_electron's_capture_is": {"inverted": "HSE06, DD-r²SCAN, HISS and r²SCAN"}, "the_hole's_capture_is": {"inverted": "HSE06, DD-r²SCAN, HISS and r²SCAN"}, "range_of_λ_among_the_hybrids_as_percent_of_its_mean": 18}, "atoms_in_HSE06": {"orbital_that_takes_the_carrier": "By Löwdin's projections at x = 0.5 and one k-point, which can make like atoms differ, it has 68% on N6 (mostly p) and 6% on N5 (mostly p), and 2% on the half of the atoms that is furthest from the defect.", "bonds_and_near_distances_that_change_most_Å_from_-2_to_-3": ["N5–N7 3.414 → 3.532", "N7–N1 3.495 → 3.603", "Al2–N6 1.884 → 1.795", "Al1–N6 1.873 → 1.791", "Al3–N6 1.868 → 1.788", "Al4–N10 1.973 → 2.033", "N7–N6 3.472 → 3.531", "Al2–N8 1.868 → 1.907", "Al3–N9 1.873 → 1.910"], "shortest_distances_between_a_vacancy's_neighbours_Å": ["N–N 3.45 → 3.43 (3.11 in the perfect crystal)", "N–N 3.41 → 3.53 (3.07 in the perfect crystal)", "N–N 3.47 → 3.53 (3.07 in the perfect crystal)", "N–N 3.55 → 3.50 (3.11 in the perfect crystal)", "N–N 3.49 → 3.60 (3.07 in the perfect crystal)", "N–N 3.58 → 3.60 (3.11 in the perfect crystal)"], "columns": "atom | place at x = 0, in Å from the defect's middle | move to x = 1, in Å | moments at x = 0 and 1, in μB | Bader charges likewise", "nearest_atoms": ["Be1 | 0.80 -1.36 0.03 | 0.01 0.02 -0.01 | 0.02 0.02 | 1.72 1.72", "N1 | -0.69 -0.76 -0.66 | 0.00 -0.01 0.00 | 0.73 0.73 | -1.74 -1.74", "N2 | 0.77 -1.34 1.83 | 0.00 0.00 0.00 | 0.00 0.00 | -2.48 -2.48", "N3 | 2.27 -0.48 -0.59 | 0.00 0.01 0.00 | 0.00 0.00 | -2.47 -2.48", "N4 | 0.77 -3.09 -0.60 | 0.00 0.00 0.00 | 0.05 0.05 | -2.44 -2.44", "N5 | -2.48 2.34 -0.67 | -0.03 0.00 0.00 | -0.02 0.01 | -2.39 -2.41", "N6 | 0.96 2.38 -0.70 | -0.05 -0.03 0.04 | -0.71 0.01 | -1.77 -2.41", "N7 | -0.78 1.36 2.12 | -0.02 -0.01 0.14 | -0.01 0.01 | -2.40 -2.43", "Al1 | 2.30 1.28 0.01 | -0.06 0.06 -0.04 | -0.03 0.00 | 2.48 2.48", "N8 | -0.80 1.35 -3.10 | 0.00 0.01 0.00 | 0.00 0.01 | -2.48 -2.48", "Al2 | 0.74 2.25 -2.56 | 0.01 0.00 0.12 | -0.03 0.00 | 2.48 2.48", "Al3 | 0.73 4.10 0.00 | 0.02 -0.08 -0.04 | -0.03 0.00 | 2.48 2.48", "N9 | -0.81 4.97 -0.62 | 0.01 0.00 0.00 | 0.00 0.00 | -2.49 -2.49", "Al4 | -0.80 1.35 4.83 | 0.00 0.00 -0.08 | 0.00 0.00 | 2.48 2.49", "N10 | -0.80 1.36 6.81 | 0.00 0.00 -0.02 | 0.00 0.00 | -2.48 -2.48"]}, "curves_in_HSE06": {"columns": "x | Q in u½Å | the cell's energy in eV above its own minimum, of Be_Al–v_Al(-2) | of Be_Al–v_Al(-3). Brackets mark a point that the curve leaves out, as one charge's electrons are changing their state there or before it, and a dash one that wasn't obtained.", "points": ["-2.17 | -2.85 | 2.593 | (4.126)", "-1.58 | -2.08 | 1.396 | (2.849)", "-1.03 | -1.36 | 0.598 | (1.961)", "-0.50 | -0.66 | 0.142 | (1.279)", "0.00 | 0.00 | 0.000 | 0.606", "0.25 | 0.33 | 0.035 | 0.346", "0.50 | 0.66 | 0.137 | 0.156", "0.75 | 0.98 | 0.301 | 0.040", "1.00 | 1.31 | 0.508 | 0.000", "1.47 | 1.93 | (0.878) | 0.146", "1.95 | 2.56 | – | 0.610", "2.43 | 3.19 | – | 1.412", "2.91 | 3.82 | – | 2.617"]}, "repeats": {"HSE06_in_72_sites_at_one_k_point": {"level_above_valence_band_eV": 2.89, "distance_u½Å": 1.06, "relaxation_energies_eV": [0.7, 0.79], "barriers_eV": {"hole": "1.7 to over 2.5, by where the extension begins"}}, "HSE06_in_320_sites_at_one_k_point": {"level_above_valence_band_eV": 2.79, "distance_u½Å": 1.39, "relaxation_energies_eV": [0.73, 0.81], "cross_sections_at_300_K_cm²": {"electron": "under 1e-24", "hole": "under 1e-24"}}}, "host_crystal": {"primitive_cell_Å": ["3.1071 0.0000 0.0000", "-1.5536 2.6908 0.0000", "0.0000 0.0000 4.9789"], "supercell_matrix": [[-4, 0, 0], [1, -2, 2], [2, 5, 0]], "nearest_image_Å": 12.4, "means_over_directions_in_r²SCAN": {"optical_permittivity": 4.24, "static_permittivity": 8.23, "mean_longitudinal_optical_phonon_meV": 113}, "masses_of_one_band_and_valley_in_HSE06": {"electron": {"density_of_states": 0.3, "harmonic_mean": 0.3}, "hole": {"density_of_states": 1.6, "harmonic_mean": 0.64}}}, "notes_on_the_results": {"notes_with_values_in_HSE06_unless_they_name_another_method": ["In the search for starts Be_Al–v_Al(-2) had another spin within 0.1 eV, so its spin is undecided.", "In r²SCAN the search's lowest Be_Al–v_Al(-2) had a net spin of 2 μB, but that method's values here are at HSE06's spin.", "Be_Al–v_Al(-2) has opposed moments, and may be a broken-symmetry stand-in for its true spin state.", "In the search for starts this pair at -2 and -3 lay above its separated parts at every Fermi level, so there it isn't bound, and would last only while they can't move.", "In HSE06, DD-r²SCAN, HISS and r²SCAN Be_Al–v_Al(-3) changes its electronic state on the way to the conduction band, probably as its remaining hole hops to the carrier's atom. Its curve is extended from before that change.", "In r²SCAN the carrier moves to other atoms on the way to the valence band, and the curves follow it. Its first orbital might give a lower barrier."]}, "run_times": ["HSE06 relaxation and search for lower electronic states in our DFT code, 3 runs (159 atoms): 20 to 28 s each on one H200.", "HSE06 in our DFT code: both charges' relaxations, the points of both curves, and the searches for lower electronic states, 3 runs (71 to 319 atoms): 78 to 321 s each on one H200.", "HSE06 relaxation of the perfect supercell, and band edges in the primitive cell, in our DFT code, 3 runs (72 to 320 atoms): 11 to 24 s each on one H200.", "HSE06 electron–phonon couplings with the band edges in our DFT code, 2 runs (159 to 319 atoms): 98 to 292 s each on one H200.", "DD-r²SCAN in our DFT code: both charges' relaxations, the points of both curves, and the searches for lower electronic states (159 atoms): 158 s on one H200.", "DD-r²SCAN relaxation of the perfect supercell, and band edges in the primitive cell, in our DFT code (160 atoms): 17 s on one H200.", "HISS in our DFT code: both charges' relaxations, the points of both curves, and the searches for lower electronic states (159 atoms): 191 s on one H200.", "HISS relaxation of the perfect supercell, and band edges in the primitive cell, in our DFT code (160 atoms): 34 s on one H200.", "r²SCAN in our DFT code: both charges' relaxations, the points of both curves, and the searches for lower electronic states (159 atoms): 568 s on 32 vCPUs (AMD EPYC).", "r²SCAN relaxation of the perfect supercell, and band edges in the primitive cell, in our DFT code (160 atoms): 12 s on one H200.", "two points in the RPA on HSE06's orbitals in our DFT code, in the small cell, 2 runs (71 atoms): 117 to 124 s each on one H200."]}